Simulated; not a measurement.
{"formula": "Sr2NbN3", "space_group": "C2/c", "property": "point defect", "of": {"defect": "Ce on Sr's site", "site": ["Sr", "8f", 0.2301, 0.1157, 0.4227]}, "method": {"name": "r²SCAN supercell at one k-point, searched from several starting structures in PBEsol, corrected for its size, and set against HSE06's band edges", "program": "VASP 6.6.1, with our DFT code for the band edges and the permittivity, and pydefect 0.10.1 for the correction", "known_error": "Levels of a 4f shell weren't checked against measurement, but in r²SCAN Eu's lay 1.1 and 2.9 eV nearer the valence band, in two crystals, than an empirical model of spectra puts them; formation energies were 0.5 eV off for Schottky and Frenkel pairs, nearly all in halides, and a like calculation of neutral oxygen vacancies was 0.8 eV off."}, "notes": ["Each charge's spin was chosen at a k-point that splits degenerate levels, and in PBEsol unless another came close there, so a higher one may be the true one. Only the nearest neighbours are listed, so longer bonds may be left out.", "The remaining notes are on the crystal's structure and ground state.", "The gap in r²SCAN is typically 20 to 30% too narrow, by our tests."], "caution": "Some of these results are doubtful; see the notes after them.", "values": {"stable_charges": null, "transition_levels": null, "formation_energy_with_fermi_level_at_valence_band_top_eV": null, "formation_energy_with_fermi_level_in_mid_gap_eV": null}, "structure": {"cell": {"a": 6.022, "b": 11.237, "c": 12.567, "beta": 92.53}, "sites": [["Sr", "8f", 0.2301, 0.1157, 0.4227], ["Sr", "8f", 0.2414, 0.2017, 0.8578], ["Nb", "8f", 0.2333, 0.4987, 0.3368], ["N", "4e", 0, 0.5874, 0.25], ["N", "4e", 0, 0.998, 0.25], ["N", "8f", 0.1669, 0.338, 0.3749], ["N", "8f", 0.2097, 0.0929, 0.0406]], "relaxed_in": "r²SCAN", "starting_structure": "a calculated one from the Materials Project"}, "ground_state": {"method": "r²SCAN", "program": "our DFT code", "energy_above_hull_meV_per_atom": 0, "magnetic_order": "none"}, "notes_on_the_results": {"notes": ["Charges from +2 to −4 were calculated, in a supercell of 72 atoms whose images lie 10.6 Å apart. There, at one mean-value k-point, away from Γ, VASP relaxed 33 defect structures with PBEsol, and then, with r²SCAN, the best at each charge that the defect held. A relaxation stops, often at its first step in the second functional, once it is predicted to gain under 4 meV more in the first or 8 meV in the second, and that gain is counted. One that runs out of steps may have up to 50 meV left. The size correction (after Kumagai and Oba) uses a static permittivity of 13.2 to 16.3 by axis. Of two sites it is on the one that is lowest at a charge of +2, by 0.43 eV in PBEsol. Its other charges were started only there, and on another site its levels may differ.", "The band edges are HSE06's, by our DFT code, 3.4 eV apart. Aligned by the mean electrostatic potential, HSE06's valence-band top lies 0.47 eV below r²SCAN's, and its conduction-band bottom 0.20 eV above r²SCAN's, whose gap is 2.68 eV with the supercell's settings. Unless it is said below, a deep level stays put while those edges move, so its depth changes by that edge's shift.", "The defect's levels aren't settled, since at a charge of −1 a run didn't finish or didn't settle.", "The study goes on without counting those runs of the defect, so none of the numbers below is settled. As the Fermi level rises through the gap, the defect's charge goes from +2 to +1, then 0, then −1. (+2/+1) lies 1.42 eV above the valence-band top and 1.94 eV below the conduction-band bottom. (+1/0) lies 2.80 eV above the valence-band top and 0.56 eV below the conduction-band bottom. (0/−1) lies 3.07 eV above the valence-band top and 0.29 eV below the conduction-band bottom.", "At a charge of +2, it has 6 N at 2.29 to 2.79 Å, where Sr had 6 N at 2.59 to 2.85 Å. At a charge of +1, with one unpaired electron and 92% of the atoms' spin on one Ce, it has 6 N at 2.44 to 2.80 Å, where Sr had 6 N at 2.59 to 2.85 Å. At a charge of 0, with two unpaired electrons and 58% of the atoms' spin on one Ce, it has 6 N at 2.49 to 2.74 Å, where Sr had 6 N at 2.59 to 2.85 Å. At a charge of −1, with three unpaired electrons and 45% of the atoms' spin on one Ce, it has 6 N at 2.38 to 2.78 Å, where Sr had 6 N at 2.59 to 2.85 Å.", "Formation energy, not settled: −0.21 eV with the Fermi level in mid-gap (−3.31 eV at the valence-band top and 0.62 eV at the conduction-band bottom), under the conditions of growth that favour the defect most, with chemical potentials, counted from the elements at 0 K, of −0.98 eV for Ce and 0.00 eV for Sr, in equilibrium with solid CeN from the Materials Project and solid CeNbN₂ (structure by analogy). Where the energy is below zero, the defect would form until it had moved the Fermi level.", "At a charge of +2 the defect can capture an electron from the conduction-band bottom, which frees 1.94 eV. Its luminescence isn't settled, since its levels aren't, so these numbers are only for information. The atoms then move, by 1.8 amu^½ Å in mass-weighted distance, and give 0.55 eV to phonons, so the emission peaks at 1.40 eV. Of that relaxation, 0.16 eV is the correction for the cell's size, mostly for the ions' polarisation beyond it. The motion and its forces are only those within the cell. By the forces that set off that motion, the phonons' mean energy is 58 meV, and so the Huang–Rhys factor is 9.4. That makes the band 0.42 eV wide at half its height in the cold, and 0.47 eV at 300 K. The two states' parabolas cross 0.89 eV up, which is the classical barrier to capture without light. Any error in HSE06's gap passes into these energies.", "At a charge of −1 at least one starting structure didn't settle, or rearranged the whole cell, and is left out. Where Ce has a partly filled d or f shell, its levels are less sure, since r²SCAN misplaces such a shell. The spin isn't settled, since with one unpaired electron the charge of −1 lies only about 0.14 eV higher than with three. Spin–orbit coupling is left out, though it is strong in the f shell of Ce.", "The remaining notes are on the crystal's structure and ground state.", "Learned potentials relaxed some other structures of this formula and put them higher, and DFT didn't calculate them, so one may still be lower."]}, "run_times": {"this_property": ["Our DFT code, r²SCAN single point (24 atoms, 24 k-points): 12 s on 4 vCPUs (AMD EPYC).", "Our DFT code, HSE06 single point with band energies (24 atoms, 24 k-points, bands at 6 k-points): 3.8 min on 16 vCPUs (AMD EPYC).", "Our DFT code, r²SCAN single point with band energies (24 atoms, 50 k-points, bands at 4 k-points): 10 s on 16 vCPUs (AMD EPYC).", "Our DFT code, r²SCAN DFPT Γ-point phonons, permittivity and Born charges with their ground state (24 atoms, 40 k-points, further k-points of its own for the field's response): 2.0 min on 16 vCPUs (AMD EPYC).", "pydefect, finite-size charge corrections, 37 runs: 2 to 4 s each on 4 vCPUs, summing to 87 s.", "Its runs, timed or not, include those on the perfect crystal, and any on an element, but not those behind its hull of competing phases."]}}